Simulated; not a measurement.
{"title": "Diffusion of Os through Ag, by vacancies", "series": ["Guests in Ag, on the host's site", "Os in elemental metals, on the host's site"], "method": "Plane-wave PAW DFT in our DFT code, in a neutral periodic cell of the ideal crystal, of fixed size, at 0 K, with no zero-point energy or spin–orbit coupling. The learned potential PET-MAD-S 1.6 proposed starting structures, and gives none of the values. r²SCAN relaxed them with quicker settings: a 2×2×2 k-mesh, a smearing of 0.2 eV, coarser grids, larger cores for a host's late metals, and plane waves that fade out around 390 eV. r²SCAN's energies are single points at those structures, on a 6×6×6 mesh (interpolated from a coarser one) with that cutoff at 570 eV and a search for lower electronic and magnetic states, and are extrapolated from a smearing of 0.1 eV to none. PBEsol, RPBE and optB86b-vdW gave single points on the coarse mesh, with spin only where r²SCAN has moments and with those structures stretched to each one's own lattice, and take r²SCAN's correction for the mesh.", "search": "The potential found 3 forms and tried 31 paths between them. r²SCAN then made 4 relaxations, screened the saddles that could matter by single points, and made 2 climbing-image elastic bands, from bent starts. No saddle's vibrations were calculated. The search allows one vacancy, within 5.3 Å of the guest, and at most one host atom on a wrong site, so it leaves out clusters of vacancies. This is diffusion through the perfect lattice, while in a real film grain boundaries are often much faster.", "definitions": "The migration barrier is the highest saddle of the lowest path found on which the guest can travel without end, over the defect's lowest form. The pair has to travel as a whole, so the vacancy must also get round the guest, or leave it and come back. A binding energy is positive where the two attract. The activation energies are the highest saddle over the lone guest on its site, with and without the cost of making the vacancy, and hold at low temperature while few guests are paired. But where a vacancy costs less than the binding energy, most guests on these sites are paired in equilibrium, so the one with equilibrium vacancies counts from the pair, and equals the migration barrier. Clusters aren't allowed for. A guest that prefers another sort of site has to pay that difference too. A removed host atom joins the host. A relaxation volume is by how much the defect would swell a free crystal, and directions are on the conventional cell's three axes.", "known_errors": "Against measurements, the main method's activation energies were 7% off on average (0.23 eV, and at worst 32% too low, for Pt in Pt) for self-diffusion in 9 metals, and 6% off on average (0.22 eV, and at worst 17% too high, for Al in Zr) for 14 solutes in Ni, W, Ti and Zr. Differences between guests in one host were off by 0.28 eV, which is 74% of their mean size, and 10 of the 11 over 0.3 eV had the right sign. That misses our mark for the differences. The barrier wasn't checked apart from the other terms. In tests, a final mesh 1.6 times as dense moved 9 barriers by 0.01 eV on average (0.4% of their size, and 0.03 eV at most), and 21 vacancies' formation energies by 0.03 eV on average (1.4% of their size, and 0.13 eV at most). Cells of twice the size moved 14 barriers by 0.09 eV on average (3.0% of their size, and 0.39 eV at most), and 12 vacancies' formation energies by 0.07 eV on average (2.3% of their size, and 0.29 eV at most). VASP in our DFT code's place moved 7 barriers by 0.01 eV on average (0.3% of their size, and 0.02 eV at most), and 4 vacancies' formation energies by 0.01 eV on average (0.3% of their size, and 0.02 eV at most). The search can miss a lower path or form. Of 53 routes that a test searched again, twice as hard and with other potentials, 4 ended with a saddle or a resting form over 0.1 eV lower, and 2 with one that much higher, by up to 23% of the barrier. Binding energies are less sure in proportion. The denser mesh moved 7 of them by 0.03 eV on average (9% of their size, and 0.06 eV at most), and the larger cells moved 10 by 0.04 eV (10%, and 0.14 eV at most).", "host": {"name": "Ag", "structure": "face-centred cubic", "space_group": "Fm-3m (225)", "r²SCAN lattice constants, Å": [4.105, 4.105, 4.105], "r²SCAN bulk modulus, GPa": 104, "supercell": "108 sites, at least 12.31 Å from their images"}, "values": {"migration barrier, eV": {"r²SCAN": 1.34, "PBEsol": 1.68, "RPBE": 1.38, "optB86b-vdW": 1.58}, "vacancy's formation energy, eV": {"r²SCAN": 0.84, "PBEsol": 0.99, "RPBE": 0.64, "optB86b-vdW": 0.95}, "activation energy with equilibrium vacancies, eV": {"r²SCAN": 2.15, "PBEsol": 2.65, "RPBE": 1.98, "optB86b-vdW": 2.49}, "binding energy of the lowest pair, eV": {"r²SCAN": 0.03, "PBEsol": 0.03, "RPBE": 0.04, "optB86b-vdW": 0.03}, "activation energy at a fixed concentration of vacancies, eV": {"r²SCAN": 1.31, "PBEsol": 1.66, "RPBE": 1.35, "optB86b-vdW": 1.55}, "r²SCAN binding energy of a pair 5.03 Å apart, eV": 0.0, "the path's highest hop that moves the guest": {"in which": "the guest moves 2.95 Å", "its top over the lowest pair, eV": {"r²SCAN": 1.34, "PBEsol": 1.68, "RPBE": 1.38, "optB86b-vdW": 1.58}}, "directions": "That barrier is for travel in all three dimensions.", "agreement": "r²SCAN, PBEsol, RPBE and optB86b-vdW put the migration barrier from 1.34 to 1.68 eV, a spread of 25% of r²SCAN's value."}, "rates": {"about": "Each is log₁₀ of a rate in s⁻¹, as ν exp(−E/kT) with that functional's energy. ν is 1.8 THz, the frequency in a sine-shaped well of the limiting hop's r²SCAN height, length and mass. That leaves out the entropy and the number of equivalent hops, which can add two or more decades, and an error of 0.1 eV is 0.75 decades at 400 °C.", "one pair's passages over the highest saddle": {"100 °C": {"r²SCAN": -5.9, "PBEsol": -10.5, "RPBE": -6.4, "optB86b-vdW": -9.1}, "400 °C": {"r²SCAN": 2.2, "PBEsol": -0.4, "RPBE": 1.9, "optB86b-vdW": 0.4}, "800 °C": {"r²SCAN": 5.9, "PBEsol": 4.3, "RPBE": 5.8, "optB86b-vdW": 4.8}}, "one guest atom's, with equilibrium vacancies": {"100 °C": {"r²SCAN": -16.9, "PBEsol": -23.5, "RPBE": -14.5, "optB86b-vdW": -21.4}, "400 °C": {"r²SCAN": -3.9, "PBEsol": -7.6, "RPBE": -2.6, "optB86b-vdW": -6.4}, "800 °C": {"r²SCAN": 2.1, "PBEsol": -0.2, "RPBE": 2.9, "optB86b-vdW": 0.5}}}, "the lowest form, in r²SCAN": {"form": "The guest is on a site of Ag, 0.01 Å from its centre. Empty site: Ag (4.1 Å from the guest).", "guest's nearest atoms' distances, Å": {"Ag": [2.86, 2.86, 2.86, 2.86, 2.86, 2.86, 2.86, 2.86, 2.87, 2.87, 2.87, 2.87]}, "guest's Bader charge, e": -0.21, "guest's Bader volume, Å³": 19.4, "guest's moment, μB": 0.42, "relaxation volume, Å³": -10.0, "atoms around the guest (x y z from it, Å)": "Ag 2.00 -2.04 0.00; Ag 0.00 -2.04 -2.00; Ag 0.00 -2.04 2.00; Ag 2.02 0.00 2.02; Ag -2.00 -2.04 0.00; Ag 2.02 0.00 -2.02; Ag -2.02 0.00 2.02; Ag -2.02 0.00 -2.02; Ag 2.02 2.04 0.00; Ag 0.00 2.03 -2.02; Ag 0.00 2.04 2.02; Ag -2.02 2.04 0.00"}, "the highest saddle, in r²SCAN": {"on a hop in which": "the guest moves 2.95 Å", "guest's nearest atoms' distances, Å": {"Ag": [2.68, 2.68, 2.68, 2.68, 3.01, 3.01, 3.02, 3.02]}, "guest's Bader charge, e": -0.06, "guest's Bader volume, Å³": 23.5, "guest's moment, μB": 1.95, "relaxation volume, Å³": -4.9, "atoms around the guest (x y z from it, Å)": "Ag -1.04 1.04 2.24; Ag 1.04 -1.04 2.24; Ag -1.04 1.04 -2.24; Ag 1.04 -1.04 -2.24; Ag -0.89 2.88 0.00; Ag -2.88 0.88 0.00; Ag 2.89 -0.89 0.00; Ag 0.89 -2.89 0.00"}, "path": {"about": "Energies here are r²SCAN's with the quicker settings, over form A, which is the lowest with the final ones. These hops can be repeated without end, and each round advances the guest by 2.05 Å along [0 0 1] on average.", "forms": {"A": {"energy, eV": 0.0, "form": "The guest is on a site of Ag, 0.01 Å from its centre. Empty site: Ag (4.1 Å from the guest)."}, "B": {"energy, eV": 0.18, "form": "The guest is on a site of Ag, 0.02 Å from its centre. Empty site: Ag (2.9 Å from the guest)."}}, "hops": [{"from": "A", "to": "B", "in which": "an atom of Ag moves 2.85 Å", "top, eV": 0.73}, {"from": "B", "to": "B", "in which": "the guest moves 2.95 Å", "top, eV": 1.25}, {"from": "B", "to": "A", "in which": "an atom of Ag moves 2.85 Å", "top, eV": 0.73}]}, "run_times": ["r²SCAN relaxation of the perfect supercell, in our DFT code (108 atoms): 87 s on 16 vCPUs (AMD EPYC).", "r²SCAN single points at the full cutoff, on the fine mesh with a search for lower electronic states, and on the coarse mesh, in our DFT code, 6 runs (107 to 108 atoms): 46 to 79 s each on one H100.", "single points in PBEsol, RPBE, optB86b-vdW, in our DFT code, 4 runs (107 to 108 atoms): 11 to 113 s each on one H100.", "relaxations of a reference crystal or molecule in each functional, in our DFT code, 4 runs (1 to 2 atoms): 12 to 28 s each on 8 vCPUs (AMD EPYC, Intel Xeon).", "a search for forms and paths with the learned potential PET-MAD-S 1.6, which only proposes structures (107 atoms): 460 s on 8 vCPUs (Intel Xeon).", "a stretch of the search for the lowest path, which is many r²SCAN relaxations and elastic bands, in our DFT code (107 atoms): 136 s on one H100.", "a search for single sites' forms with the learned potential PET-MAD-S 1.6, which only proposes structures, 2 runs (107 to 108 atoms): 59 to 145 s each on 4 vCPUs (Intel Xeon).", "r²SCAN relaxations of one site, in our DFT code, 2 runs (107 to 108 atoms): 76 to 657 s each on 8 vCPUs (AMD EPYC, AMD EPYC 9755)."]}